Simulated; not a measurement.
{"formula": "Cs2AgNbSe4", "space_group": "Fddd", "property": "relaxed structure and formation energy", "method": {"name": "r²SCAN+rVV10", "program": "dft", "known_error": "On compounds with a large volume per atom in our tests, it missed measured formation enthalpies by 0.06 eV per atom and volumes by 1.7% on average. Its competing phases and elements may have used any of our builds. Put on one zero, their energies agreed within 0.13 meV per atom in nine of ten, but about one magnetic run in fifty ended in another state."}, "notes": ["A learned potential took the relaxation's first steps, and DFT finished it. No distortion of lower symmetry was looked for, except any that an order of spins or orbitals brings, so the crystal may be unstable against one.", "The hull is built from a list of measured and predicted phases of these elements, in the same method. Most of those were relaxed by a learned potential and then loosely by DFT, which in a few left the potential's cell as it was.", "In our tests the cohesive energies of 22 transition metals missed by 0.4 eV per atom on average, and a compound carries its elements' errors in proportion.", "The formation energy is relative to bcc Cs, fcc Ag, bcc Nb and trigonal Se.", "Our list of phases has no other structure of this formula, so none was compared.", "r²SCAN+rVV10 puts Cu's and Ag's filled d levels too high, so such a compound's gap is typically 0.6 to 1.1 eV too narrow, and can close."], "structure": {"origin_choice": 2, "cell": {"a": 6.097, "b": 14.423, "c": 25.071}, "sites": [["Cs", "16g", 0.125, 0.125, 0.4442], ["Ag", "8a", 0.125, 0.125, 0.125], ["Nb", "8b", 0.125, 0.125, 0.625], ["Se", "32h", 0.0965, 0.2761, 0.9316]], "relaxed_in": "r²SCAN+rVV10", "before_relaxation": {"source": "a measured one from the Crystallography Open Database", "space_group": "Fddd", "origin_choice": 2, "cell": {"a": 6.11, "b": 14.473, "c": 25.25}, "sites": [["Cs", "16g", 0.125, 0.125, 0.4451], ["Ag", "8a", 0.125, 0.125, 0.125], ["Nb", "8b", 0.125, 0.125, 0.625], ["Se", "32h", 0.095, 0.2766, 0.9309]]}}, "values": {"formation_energy_eV_per_atom": -1.123, "energy_above_hull_meV_per_atom": 0, "cohesive_energy_eV_per_atom": 3.91, "band_gap_eV": 2.1, "gap_is_direct": false, "least_direct_gap_eV": 2.22, "density_g_per_cm3": 4.71, "volume_Å3_per_atom": 34.45, "magnetic_order": "none", "dimensions_of_bonding": 3, "is_polar": false, "nearest_neighbours_Å": {"Nb–Se": 2.42, "Ag–Se": 2.63, "Cs–Se": 3.62}, "neighbours": {"Cs": "8 Se at 3.62 to 3.90 Å", "Ag": "4 Se at 2.63 Å and 2 Nb at 3.05 Å [AgSe₄ tetrahedron, angles 100 to 115°]", "Nb": "4 Se at 2.42 Å and 2 Ag at 3.05 Å [NbSe₄ tetrahedron]", "Se": "1 Nb at 2.42 Å, 1 Ag at 2.63 Å (Nb–Se–Ag 74°) and 4 Cs at 3.62 to 3.90 Å"}, "lowest_mixture_of_other_formulas": [{"formula": "Cs3NbSe4", "space_group": "Pnma", "share_of_atoms": 0.5, "formation_energy_eV_per_atom": -1.396}, {"formula": "CsAg2NbSe4", "space_group": "Ama2", "share_of_atoms": 0.5, "formation_energy_eV_per_atom": -0.801, "structure_is_from": "OQMD"}], "energy_above_that_mixture_meV_per_atom": -24}, "measured": ["Measured at an unlisted temperature: a = 6.110 Å, b = 14.473 Å and c = 25.250 Å (Tillinski et al., Zeitschrift für anorganische und allgemeine Chemie, 1998; COD 1509286). The relaxed volume is 1.3% smaller. In the measured cell, the relaxed fractional coordinates put every atom within 0.03 Å of its measured place.", "Measured: volume 34.89 Å³/atom (diffraction)."], "notes_on_the_results": {"notes": ["Through its 4 Se, Ag shares edges with 2 Nb. Through its 4 Se, Nb shares edges with 2 Ag. That count leaves out Cs.", "The relaxed crystal is itself among the listed phases, one from the Materials Project, and the Materials Project or the COD lists a sample in its space group.", "No moments survive from a start with parallel spins.", "The band gap is indirect, from a point near k = (0.51, 0, 0.04) to Γ. The least direct gap lies at a point near k = (0.51, 0, 0.04). Here k is in the reciprocal axes of the conventional cell."]}, "run_times": {"relaxation_and_ground_state": ["r²SCAN+rVV10 single point (16 atoms, 20 k-points, spin-polarised): 34 s on 4 vCPUs (AMD EPYC).", "r²SCAN+rVV10 single point (16 atoms, 80 k-points): 14 s on 16 vCPUs (Intel Xeon).", "r²SCAN+rVV10 relaxation (16 atoms, 20 k-points, 6 steps): 14 s on 16 vCPUs (AMD EPYC).", "r²SCAN+rVV10 single point with band energies, 3 runs (16 atoms, 20 k-points): from 14 s (bands at 32 k-points) to 17 s (bands at 46 k-points) on 16 vCPUs (AMD EPYC), summing to 47 s.", "Together these used 22 vCPU-minutes."]}}